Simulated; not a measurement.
{"material": "amorphous SiO₂/largely crystalline HfO₂ with an oxide layer of 50% B and 50% Lu", "family": "dipole layers between amorphous silica and largely crystalline hafnia", "design": {"dopant": "B", "codopant": "Lu", "share": 50}, "added_cations_1e14_per_cm2": {"B": 3.63, "Lu": 3.63}, "method": "Learned potentials made this structure. NEP89 quenched the two films, and PET-MAD relaxed them, and then, with every mass set to 25 u, melted the middle of the stack at 5000 K, held it at 3200 K for 4.5 ps, cooled it to 1400 K in 9 ps and then to 100 K, and relaxed it. r²SCAN at 500 eV (PAW, Γ point, dipole correction) then relaxed it for up to 12 steps, towards 0.12 eV/Å. Atoms tagged 0 stayed where the potentials put them, and those tagged 2 moved as one body. The undoped stacks' and crystalline oxides' values were calculated beforehand in the DFT code, with the same PAW files. A threshold shift is the vacuum step of a blank, which is the same stack with a layer of HfO₂, less this stack's.", "check_against_measurements": "This method missed its check: for six elements, differences between mean shifts were 0.32 V off, where 0.25 was allowed and predicting no change gives 0.44. That supports a large change's direction, and not its size. The other quantities are unchecked. No measured shift was compared for B. No measured shift was compared for Lu.", "limits": "There is no silicon channel, gate metal or fixed charge, and the layer was put at the interface by hand. The potentials have no explicit long-range electrostatics. PET-MAD's energies favour large dipoles more than r²SCAN's do, so it probably exaggerates differences between layers. The slab's free faces can set its gap. The melt's height is fixed by an assumed volume for each oxide, which the added thickness mostly repeats.", "note": "This is one small glass. Its step scatters from glass to glass by 0.6 to 1.2 V, depending on the layer, so only the mean of many is a prediction. A state's shares are as the DFT code divides it among the atoms, and another division would give other shares.", "zero_of_the_shifts": "The blank only adds HfO₂ to HfO₂, which should shift nothing, yet its vacuum step lies 0.26 ± 0.05 V from that of the stack with no layer, for an unknown cause. So the zero of these shifts is unsure by about that much, and those from the blank were mostly more negative than the measured ones. This layer's mean shift is negative from the blank and positive from the stack with no layer, so the calculation doesn't show which way it moves a threshold.", "threshold_shift_of_all_cells_V": {"mean": -0.141, "standard_error": 0.079, "cells": 125, "mean_from_the_stack_with_no_layer": 0.133}, "r2SCAN": {"vacuum_step_hafnia_less_silica_eV": -1.399, "slab_gap_eV": 4.496, "highest_filled_state_shares": {"O": 0.92, "Si": 0.0, "Hf": 0.05, "B": 0.0, "Lu": 0.03}, "lowest_empty_state_shares": {"O": 0.4, "Si": 0.0, "Hf": 0.59, "B": 0.0, "Lu": 0.0}, "threshold_shift_V": -0.423, "largest_force_left_eV_per_angstrom": 0.113, "dopants": {"B": {"effective_coordination_number": 3.17, "oxygen_bond_angstrom": 1.399, "share_of_its_oxygens_on_Si": 0.38, "share_of_its_oxygens_on_Hf": 0.54}, "Lu": {"effective_coordination_number": 4.77, "oxygen_bond_angstrom": 2.187, "share_of_its_oxygens_on_Si": 0.61, "share_of_its_oxygens_on_Hf": 0.33}}, "Si_O_Si_bridges": 39, "oxygens_on_one_Si": 18, "O_O_bonds": 0}, "structure_from_the_learned_potentials": {"cell_angstrom": [10.5, 10.5, 29.0], "elements": "O O Si O O O O O O Si Si Si Si O O Si O Si O O O Si Si O O Si O O Si O O O O Si O Si Si O O Si O O O O O O O O Si O O O Si O O O O Si Si Si Si O Si Si O O O O O Si O O Hf O O Hf O Hf Hf O O O Hf Hf O O Hf O Hf O Hf O O O Hf O Hf O O O O O Hf O O O O O O O O O O O O O O O O Hf O O Hf Hf O O O Hf O O Hf Hf O O O Hf O O Hf Hf O Hf Hf Hf B O O O Lu B O Lu Lu O O O B O O O O O Lu B", "tags": "11001001010010001110111011101010100111100110100101100101011000010011101021212121212121112222221211111221222211121111211111121122221122221221212211111111111111111111", "positions_angstrom": [[0.77, 3.639, 14.487], [4.106, 8.529, 9.953], [0.344, 5.976, 6.279], [9.718, 9.804, 5.467], [4.766, 2.777, 10.839], [4.152, 6.838, 7.965], [7.251, 0.693, 5.351], [8.191, 2.86, 12.279], [0.529, 8.757, 7.586], [8.195, 9.002, 10.622], [0.458, 9.596, 8.958], [3.5, 6.407, 6.538], [5.846, 6.305, 13.378], [6.832, 5.11, 6.829], [0.654, 3.058, 8.01], [5.507, 4.121, 6.697], [7.148, 9.981, 9.819], [8.996, 7.212, 15.271], [7.742, 6.155, 8.828], [6.113, 8.684, 7.971], [1.506, 2.656, 10.544], [5.681, 3.605, 9.769], [7.492, 5.893, 10.366], [4.323, 5.068, 6.082], [8.67, 4.786, 10.721], [3.072, 6.984, 12.681], [5.832, 2.665, 13.371], [5.189, 3.599, 8.205], [0.551, 2.149, 9.369], [5.562, 2.706, 5.825], [6.53, 7.773, 13.409], [8.28, 10.356, 7.555], [7.902, 3.497, 14.8], [6.818, 10.139, 8.238], [4.544, 0.043, 5.435], [4.44, 2.433, 12.414], [7.204, 3.581, 13.352], [5.35, 5.775, 14.807], [9.653, 9.135, 9.881], [5.759, 1.071, 5.988], [3.595, 9.379, 7.586], [1.952, 5.93, 12.33], [7.107, 2.826, 9.803], [9.48, 6.137, 7.208], [6.897, 5.128, 12.884], [8.721, 3.647, 7.559], [3.735, 7.748, 5.576], [1.767, 9.195, 9.871], [0.486, 8.895, 5.952], [9.56, 2.251, 10.063], [6.698, 4.796, 17.771], [1.92, 6.02, 6.756], [4.563, 8.34, 8.39], [8.133, 9.592, 12.116], [1.916, 9.595, 5.507], [6.03, 5.112, 10.357], [0.292, 7.362, 5.382], [7.588, 9.027, 13.543], [8.412, 3.152, 10.692], [8.717, 0.44, 6.083], [3.476, 9.358, 5.957], [0.119, 4.393, 5.8], [10.071, 3.192, 6.794], [1.26, 2.139, 15.081], [9.642, 1.796, 6.082], [0.574, 0.648, 8.582], [3.36, 3.454, 12.948], [4.086, 0.919, 12.932], [1.185, 1.193, 13.787], [8.234, 5.179, 7.696], [7.692, 7.426, 10.89], [5.866, 0.78, 7.585], [6.699, 5.844, 22.122], [6.429, 2.977, 19.515], [4.95, 6.957, 21.831], [5.881, 6.237, 16.64], [6.697, 4.471, 23.594], [4.982, 4.404, 19.308], [1.451, 3.18, 23.222], [8.407, 10.499, 17.98], [3.2, 4.471, 23.593], [6.741, 0.238, 19.998], [8.45, 8.43, 23.218], [6.736, 1.355, 18.242], [1.452, 9.686, 21.635], [10.343, 8.306, 19.61], [8.172, 4.301, 19.065], [3.328, 3.142, 19.105], [3.198, 5.844, 22.119], [3.199, 9.721, 23.594], [10.2, 0.597, 22.118], [10.2, 4.474, 23.595], [3.2, 2.03, 23.649], [6.7, 7.28, 23.647], [1.542, 9.589, 19.504], [1.451, 4.435, 21.638], [10.195, 6.73, 18.35], [10.112, 5.431, 19.932], [3.181, 8.276, 19.491], [6.943, 10.203, 14.4], [4.252, 5.236, 17.587], [8.448, 4.435, 21.639], [8.45, 3.18, 23.221], [6.73, 8.253, 20.233], [10.2, 2.032, 23.646], [3.199, 7.28, 23.644], [4.95, 1.709, 21.831], [10.2, 7.283, 23.646], [0.356, 2.867, 19.067], [5.535, 1.91, 16.734], [8.944, 8.375, 14.177], [8.448, 9.685, 21.634], [1.231, 9.166, 15.351], [10.165, 0.288, 19.96], [5.631, 7.402, 18.441], [3.222, 0.267, 19.978], [8.449, 6.96, 21.83], [3.299, 5.636, 19.962], [6.684, 5.782, 19.986], [9.571, 4.046, 15.663], [1.468, 8.145, 17.582], [8.157, 7.296, 18.722], [10.104, 1.32, 18.111], [6.699, 0.594, 22.121], [1.422, 0.364, 17.965], [5.068, 10.433, 18.056], [10.199, 9.723, 23.587], [1.451, 8.43, 23.218], [4.949, 9.682, 21.637], [1.451, 1.712, 21.831], [8.479, 9.279, 19.626], [1.606, 4.236, 19.568], [4.951, 4.433, 21.636], [6.7, 2.03, 23.647], [6.7, 9.721, 23.593], [4.95, 8.428, 23.22], [1.463, 5.623, 18.067], [8.449, 1.711, 21.83], [3.199, 0.594, 22.122], [3.117, 6.813, 18.107], [1.449, 6.96, 21.829], [4.985, 9.28, 19.618], [10.199, 5.846, 22.122], [4.951, 3.179, 23.22], [2.866, 8.736, 10.504], [8.429, 2.579, 18.003], [4.051, 7.608, 16.407], [10.045, 7.79, 16.45], [1.517, 3.874, 12.352], [0.819, 8.465, 16.357], [4.012, 9.626, 15.081], [5.34, 0.878, 14.847], [2.383, 10.009, 13.67], [9.648, 5.824, 14.785], [3.091, 7.648, 14.201], [9.344, 5.003, 17.452], [6.805, 7.136, 19.329], [2.653, 1.931, 15.87], [10.479, 2.104, 16.189], [2.755, 8.47, 11.894], [7.582, 7.006, 15.987], [4.57, 6.45, 12.382], [3.411, 1.392, 17.802], [3.753, 8.292, 15.258]]}, "structure_after_r2SCAN": {"cell_angstrom": [10.5, 10.5, 29.0], "elements": "O O Si O O O O O O Si Si Si Si O O Si O Si O O O Si Si O O Si O O Si O O O O Si O Si Si O O Si O O O O O O O O Si O O O Si O O O O Si Si Si Si O Si Si O O O O O Si O O Hf O O Hf O Hf Hf O O O Hf Hf O O Hf O Hf O Hf O O O Hf O Hf O O O O O Hf O O O O O O O O O O O O O O O O Hf O O Hf Hf O O O Hf O O Hf Hf O O O Hf O O Hf Hf O Hf Hf Hf B O O O Lu B O Lu Lu O O O B O O O O O Lu B", "tags": "11001001010010001110111011101010100111100110100101100101011000010011101021212121212121112222221211111221222211121111211111121122221122221221212211111111111111111111", "positions_angstrom": [[0.934, 3.716, 14.443], [4.112, 8.542, 9.946], [0.344, 5.976, 6.279], [9.718, 9.804, 5.467], [4.825, 2.761, 10.803], [4.152, 6.838, 7.965], [7.251, 0.693, 5.351], [8.229, 2.888, 12.242], [0.529, 8.757, 7.586], [8.203, 9.01, 10.612], [0.458, 9.596, 8.958], [3.5, 6.407, 6.538], [5.939, 6.362, 13.33], [6.832, 5.11, 6.829], [0.654, 3.058, 8.01], [5.507, 4.121, 6.697], [7.148, 9.985, 9.817], [9.158, 7.212, 15.161], [7.743, 6.168, 8.82], [6.113, 8.684, 7.971], [1.575, 2.648, 10.502], [5.726, 3.607, 9.746], [7.525, 5.9, 10.363], [4.323, 5.068, 6.082], [8.726, 4.797, 10.67], [3.16, 7.036, 12.669], [5.891, 2.75, 13.347], [5.189, 3.599, 8.205], [0.584, 2.142, 9.357], [5.562, 2.706, 5.825], [6.6, 7.838, 13.415], [8.28, 10.356, 7.555], [7.995, 3.554, 14.75], [6.818, 10.139, 8.238], [4.544, 0.043, 5.435], [4.511, 2.482, 12.382], [7.275, 3.648, 13.313], [5.476, 5.777, 14.743], [9.657, 9.136, 9.866], [5.759, 1.071, 5.988], [3.595, 9.379, 7.586], [2.03, 5.996, 12.305], [7.159, 2.841, 9.76], [9.48, 6.137, 7.208], [7.002, 5.198, 12.812], [8.721, 3.647, 7.559], [3.735, 7.748, 5.576], [1.768, 9.198, 9.877], [0.486, 8.895, 5.952], [9.612, 2.252, 10.071], [6.896, 4.807, 17.666], [1.92, 6.02, 6.756], [4.563, 8.34, 8.39], [8.168, 9.638, 12.09], [1.916, 9.595, 5.507], [6.069, 5.103, 10.35], [0.292, 7.362, 5.382], [7.686, 9.07, 13.53], [8.458, 3.167, 10.658], [8.717, 0.44, 6.083], [3.476, 9.358, 5.957], [0.119, 4.393, 5.8], [10.071, 3.192, 6.794], [1.422, 2.203, 14.989], [9.642, 1.796, 6.082], [0.574, 0.648, 8.582], [3.43, 3.516, 12.88], [4.179, 0.968, 12.892], [1.298, 1.288, 13.675], [8.234, 5.179, 7.696], [7.719, 7.433, 10.892], [5.866, 0.78, 7.585], [6.926, 5.838, 22.005], [6.635, 2.978, 19.414], [5.178, 6.952, 21.714], [6.064, 6.258, 16.554], [6.925, 4.465, 23.477], [5.184, 4.401, 19.19], [1.679, 3.175, 23.105], [8.625, 10.511, 17.872], [3.428, 4.466, 23.476], [6.965, 0.237, 19.879], [8.678, 8.425, 23.101], [6.944, 1.366, 18.144], [1.68, 9.68, 21.518], [10.565, 8.316, 19.51], [8.373, 4.319, 18.95], [3.525, 3.154, 18.976], [3.426, 5.838, 22.002], [3.427, 9.715, 23.477], [10.428, 0.592, 22.001], [10.427, 4.468, 23.478], [3.428, 2.025, 23.531], [6.928, 7.275, 23.53], [1.756, 9.61, 19.387], [1.679, 4.429, 21.521], [10.409, 6.748, 18.246], [10.341, 5.439, 19.826], [3.39, 8.289, 19.384], [7.087, 10.249, 14.425], [4.445, 5.261, 17.486], [8.676, 4.43, 21.522], [8.678, 3.174, 23.104], [6.959, 8.251, 20.15], [10.428, 2.026, 23.529], [3.427, 7.274, 23.527], [5.178, 1.703, 21.714], [10.428, 7.278, 23.529], [0.553, 2.875, 18.964], [5.683, 1.946, 16.68], [9.066, 8.395, 14.092], [8.676, 9.679, 21.517], [1.337, 9.26, 15.27], [10.382, 0.296, 19.843], [5.855, 7.416, 18.355], [3.431, 0.285, 19.852], [8.677, 6.954, 21.713], [3.509, 5.638, 19.85], [6.907, 5.788, 19.877], [9.698, 4.068, 15.581], [1.662, 8.172, 17.457], [8.378, 7.303, 18.62], [10.305, 1.332, 17.994], [6.927, 0.589, 22.004], [1.622, 0.388, 17.851], [5.292, 10.429, 17.958], [10.427, 9.718, 23.47], [1.679, 8.425, 23.101], [5.177, 9.676, 21.52], [1.679, 1.706, 21.714], [8.695, 9.284, 19.513], [1.801, 4.246, 19.455], [5.178, 4.427, 21.519], [6.928, 2.025, 23.53], [6.928, 9.716, 23.476], [5.178, 8.422, 23.103], [1.664, 5.636, 17.962], [8.677, 1.706, 21.713], [3.427, 0.589, 22.005], [3.306, 6.827, 18.005], [1.677, 6.955, 21.712], [5.213, 9.259, 19.506], [10.427, 5.84, 22.005], [5.178, 3.174, 23.103], [2.878, 8.759, 10.497], [8.627, 2.599, 17.887], [4.267, 7.663, 16.341], [10.256, 7.741, 16.315], [1.579, 3.926, 12.281], [0.986, 8.488, 16.25], [4.139, 9.668, 15.013], [5.452, 0.926, 14.785], [2.487, 10.085, 13.613], [9.756, 5.814, 14.64], [3.204, 7.662, 14.195], [9.54, 5.03, 17.351], [7.03, 7.143, 19.237], [2.822, 1.94, 15.752], [10.646, 2.139, 16.086], [2.805, 8.52, 11.892], [7.765, 7.027, 15.916], [4.66, 6.527, 12.34], [3.618, 1.393, 17.703], [3.91, 8.335, 15.202]]}, "run_times": ["melt and quench of 2 cells with the learned potential PET-MAD, 64 runs (164 atoms): 3,859 to 5,714 s each on 4 vCPUs (AMD EPYC, Intel Xeon).", "r²SCAN relaxation, 127 runs (164 atoms): 118 to 786 s each on 16 vCPUs (AMD EPYC, Intel Xeon).", "HSE06 single point, 4 runs (164 atoms): 453 to 815 s each on 16 vCPUs (AMD EPYC, Intel Xeon)."]}